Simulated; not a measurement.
{"formula": "NaPt3B", "space_group": "P6/mmm", "property": "surface energy and work function", "of": {"face": "(0 0 0 1)", "termination": "half a plane of Na, with 3 Pt at 1.34 Å beneath it as cut"}, "method": {"name": "r²SCAN on a slab", "program": "dft", "known_error": "In our r²SCAN tests, work functions were 0.2 eV too low on average and up to 0.7 (37 faces of 16 crystals), and five elements' mean surface energies within 21% of measurement; compounds' are untested."}, "notes": ["The surface stress is rough: in our test on one face of a metal, it went from 0.8 to 1.9 N/m with the mesh and the thickness.", "The cut leaves half of one plane on each side, and a face that ends in a whole plane can have very different values.", "The cut breaks 22.4 Na–Pt (3.09 Å), 11.2 Pt–Pt (2.68 Å) and 3.7 Na–Na (2.76 Å) bonds per nm², for the two new faces together.", "The slab is bare and stoichiometric. A learned potential (PET-OMat) chose its cut and starting positions, from which r²SCAN relaxed it. A reconstruction may have been missed, and no other thickness was tried.", "The values leave out spin–orbit coupling."], "caution": "The crystal's structure or ground state is in some doubt; see the notes after the results.", "values": {"surface_energy_J_per_m2": 1.35, "work_function_eV": 3.97, "tensile_surface_stress_averaged_over_directions_N_per_m": 1.8, "outer_atoms_move_out_from_slab_middle_A": {"Na": 0.32}}, "structure": {"cell": {"a": 5.56, "c": 5.523}, "sites": [["Na", "1a", 0, 0, 0], ["Na", "1b", 0, 0, 0.5], ["Pt", "6i", 0.5, 0, 0.2577], ["B", "2c", "1/3", "2/3", 0]], "relaxed_in": "r²SCAN", "starting_structure": "a calculated one from the Materials Project", "slab": {"atoms": 60, "thickness_A": 16.6, "surface_cell": {"a": 5.56, "b": 9.63, "gamma": 90.0}}}, "ground_state": {"method": "r²SCAN", "program": "dft", "energy_above_hull_meV_per_atom": 0, "magnetic_order": "none"}, "notes_on_the_results": {"notes": ["Another cut of this face gives 1.37 J/m², as the mean of its two sides.", "The remaining notes are on the crystal's structure and ground state.", "Learned potentials relaxed some other structures of this formula and put them higher, and DFT didn't calculate them, so one may still be lower."]}, "run_times": {"this_property": ["The learned potential PET-OMat, first guess at the structure, which DFT may not use (10 atoms): 8 s on 4 vCPUs (AMD EPYC).", "The learned potential PET-OMat, screening and relaxations of candidate slabs, 3 runs (at most 112 atoms): from 56 s (1 face) to 4.1 min (12 faces) on 16 vCPUs (AMD EPYC), summing to 6.8 min.", "r²SCAN relaxation in a fixed cell, 5 runs (cell with vacuum): from 20 s (30 atoms, 49 k-points, 5 steps) to 1.9 min (60 atoms, 20 k-points, 5 steps) on 16 vCPUs (AMD EPYC), summing to 4.8 min.", "r²SCAN single point, 8 runs: from 22 s (30 atoms, 100 k-points, cell with vacuum) to 1.8 min (60 atoms, 35 k-points, cell with vacuum) on 16 vCPUs (AMD EPYC), summing to 7.4 min.", "r²SCAN single point, 2 runs (10 atoms): 25 s (1,200 k-points) and 99 s (1,400 k-points) on 4 vCPUs (AMD EPYC).", "Together these used 5.2 vCPU-hours.", "These runs were for 5 cuts of its faces together."]}}